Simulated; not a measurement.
{"formula": "AgMg(SO4)2", "space_group": "C2/m", "property": "magnetic ordering temperature, exchange couplings and magnons", "method": {"name": "r²SCAN fit to collinear orders' energies, with a classical Monte Carlo", "program": "The DFT code and UppASD 6.0.2", "known_error": "Our tests had too few crystals with such spins to give its error."}, "notes": ["These values belong to the calculated collinear order, which may well not be the real one, and another order would have others.", "The couplings are from the energies of collinear orders, with the relaxed crystal held. 10 runs were made, in cells of up to 24 atoms. The k-meshes have 72 points.", "The model leaves out anisotropy, which can hold a collinear order against a small gain.", "The Curie–Weiss temperature is much rougher than an ordering temperature, and can have the wrong sign where couplings compete.", "A coupling's neighbours are the number of such pairs that an atom of its first site has, on average.", "With the same couplings, quantum spins S would have mean-field and Curie–Weiss temperatures (S + 1)/S times as large as these classical ones.", "The remaining notes are on the crystal's structure and ground state.", "r²SCAN can choose the wrong magnetic order, or give one to a crystal that really has none."], "caution": "Some of these results are doubtful; see the notes after them.", "structure": {"cell": {"a": 8.131, "b": 5.292, "c": 6.859, "beta": 93.72}, "sites": [["Ag", "2a", 0, 0, 0], ["Mg", "2c", 0, 0, 0.5], ["S", "4i", 0.3451, 0, 0.2661], ["O", "4i", 0.2334, 0, 0.4231], ["O", "4i", 0.2567, 0, 0.0695], ["O", "8j", 0.0484, 0.2713, 0.72]], "relaxed_in": "r²SCAN", "starting_structure": "a calculated one, made by putting other elements into a structure from the Materials Project or the Crystallography Open Database and relaxing it with the learned potential PET-OMat"}, "values": {"neel_temperature_K": null, "mean_field_temperature_K": null, "curie_weiss_temperature_K": -78, "model_keeps_the_order": false, "magnon_bandwidth_meV": null, "mean_spins_with_what_they_induce_μB": {"Ag": 1.0}, "chief_couplings": [{"pair": "Ag–Ag", "distance_Å": 4.85, "neighbours": 4, "spins": "half opposed", "J_meV": -2.94}, {"pair": "Ag–Ag", "distance_Å": 5.29, "neighbours": 2, "spins": "opposed", "J_meV": -4.17}, {"pair": "Ag–Ag", "distance_Å": 6.86, "neighbours": 2, "spins": "parallel", "J_meV": -0.06}, {"pair": "Ag–Ag", "distance_Å": 8.18, "neighbours": 4, "spins": "half opposed", "J_meV": 0.0}, {"pair": "Ag–Ag", "distance_Å": 8.66, "neighbours": 4, "spins": "opposed", "J_meV": 0.0}]}, "ground_state": {"method": "r²SCAN", "program": "dft", "energy_above_hull_meV_per_atom": 11, "magnetic_order": "antiferromagnetic"}, "notes_on_the_results": {"notes": ["They are fitted to E = −Σ J e·e over pairs of unit vectors, so a positive J favours parallel spins. There are 5 couplings, out to 8.7 Å, which take in those of longer bonds. The fit has no separate term for 2 bonds within that reach, the shortest at 8.13 Å, so their couplings are either missing or taken in by others. They have as many terms as there are energies, so nothing tests the fit. Divalent silver is like divalent copper, for which KCuF₃ came out over four times too warm, and it has hardly been tested here.", "All of one atom's couplings add up to: Ag +8.24 meV. In such a sum each counts as positive where it favours this order. In the model, parallel spins lie 14 meV per spin above this order, with the structure held.", "Cooled in UppASD, the model ends in a spiral or canted state, 1.1 meV per spin below this order. That gain is 21.7% of the cooled state's energy. In that state the Ag–Ag pairs at 4.85 Å that are parallel in this order have a mean cosine of −0.35, and the Ag–Ag pairs at 4.85 Å that are opposed in this order have a mean cosine of −0.35.", "In a classical Monte Carlo (UppASD) the cooled state orders at 14 K, against 41 K in mean field. Since that state isn't the collinear order that was calculated, neither of its temperatures is given as a value. In one direction its order has next to no stiffness, since its layers or chains are hardly coupled or since couplings cancel, and a lone layer or chain of such spins never quite orders. So the Monte Carlo's figure is only an estimate: the temperature at which the order spreads across the finite sample that was simulated, or across one of its layers. Whether and where the real crystal orders would depend on its anisotropy and on quantum fluctuations, which are left out.", "The remaining notes are on the crystal's structure and ground state.", "The crystal lies 11 meV per atom above another structure of this formula, one built by analogy with a form of CuMgS₂O₈, in space group P2_1/c.", "Without a U, the gap in r²SCAN of a compound with moments on an open d shell can be several times too narrow."]}, "run_times": {"this_property": ["r²SCAN single point, 10 runs (24 atoms, 72 k-points, spin-polarised): 8 to 15 s each on 16 vCPUs (AMD EPYC), summing to 1.8 min.", "UppASD, classical Heisenberg Monte Carlo temperature scan with the model's ground state (2 spins and 16 couplings per cell, supercells of some thousands of spins): 66 s on 16 vCPUs (AMD EPYC).", "Together these used 46 vCPU-minutes."]}}